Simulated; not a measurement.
{"formula": "Pd2GeSb", "space_group": "Pmc2_1", "property": "electric field gradients and quadrupole couplings", "method": {"name": "r²SCAN", "program": "our DFT code", "known_error": "In our tests on 74 crystals, 83 quadrupole couplings of various elements lay typically 10% from the measured ones, and within 25% four times in five, though small ones can be far off."}, "notes": ["The gradients are for atoms at rest. Vzz is the tensor's principal value of largest size. A coupling is the size of eQVzz/h, for the isotope's tabulated quadrupole moment Q (Stone, IAEA, INDC(NDS)-0833, 2021). A site's number counts its element's sites in the structure's order.", "Spin–orbit coupling is left out, which can move the gradients at and beside Sb. In our tests it moved some heavy elements' by next to nothing, and Bi's in Bi₂Se₃ by over half."], "caution": "Some of these results are doubtful; see the notes after them.", "values": {"sites": {"Pd1": {"Vzz_1e21_V_per_m2": -1.87, "asymmetry": 0.35, "isotope": "105Pd", "quadrupole_coupling_size_MHz": 29.8, "highest_NQR_line_MHz": 8.74}, "Pd2": {"Vzz_1e21_V_per_m2": -3.79, "asymmetry": 0.14, "isotope": "105Pd", "quadrupole_coupling_size_MHz": 60.4, "highest_NQR_line_MHz": 18.0}, "Ge": {"Vzz_1e21_V_per_m2": 9.99, "asymmetry": 0.45, "isotope": "73Ge", "quadrupole_coupling_size_MHz": 47.3, "highest_NQR_line_MHz": 7.76}, "Sb": {"Vzz_1e21_V_per_m2": 9.47, "asymmetry": 0.72, "Vzz_axis": "at 88° to its shortest bond (to Pd)", "isotope": "121Sb", "quadrupole_coupling_size_MHz": 124, "highest_NQR_line_MHz": 34.4}}}, "structure": {"cell": {"a": 3.896, "b": 6.629, "c": 5.739}, "sites": [["Pd", "2a", 0, 0.0607, 0], ["Pd", "2b", 0.5, 0.4609, 0.0037], ["Ge", "2a", 0, 0.3459, 0.2872], ["Sb", "2b", 0.5, 0.1665, 0.69]], "relaxed_in": "r²SCAN", "starting_structure": "a calculated one from the Open Quantum Materials Database"}, "ground_state": {"method": "r²SCAN", "program": "our DFT code", "energy_above_hull_meV_per_atom": 73, "magnetic_order": "none"}, "notes_on_the_results": {"notes": ["By Löwdin's projections, Sb's p orbital along the axis of Vzz holds 1.02 electrons, and the two across it 1.12 each on average. These counts move charge from anions to cations, so they compare only between sites with like neighbours, and to about 0.03 electron. In our tests an imbalance of under 0.2 electron followed the gradient poorly.", "The gradient at Pd1 and Pd2 is what is left of large parts that cancel. In our repeats of gradients over 0.3 × 10²¹ V/m² that passed our other checks, our DFT code's and VASP's sizes differed by over a quarter at 3 of 36 sites of Pd and 12 of 55 of Pt.", "At Pd1, Pd2 and Ge, a coarser mesh of k-points may change the gradient by up to a quarter, or by 0.04 × 10²¹ V/m² where it is small."]}, "run_times": {"this_property": ["Our DFT code, r²SCAN single point with electric field gradients, 2 runs (8 atoms): 33 s (1,232 k-points) and 46 s (2,700 k-points) on 16 vCPUs (Intel Xeon).", "Our DFT code, r²SCAN single point (8 atoms, 588 k-points): 2.4 min on 4 vCPUs (Intel Xeon).", "Together these used 31 vCPU-minutes."]}}